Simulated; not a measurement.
{"material": "amorphous Ni₈₃P₁₁Zr₆", "nominal_atomic_percent": {"Ni": 83.0, "P": 11.0, "Zr": 6.0}, "how_its_cells_were_made": "The learned potential PET-MAD-S 1.6 cooled 6 melts of about 100 atoms (starting temperature 1600 to 1700 K) at 17 to 53 K/ps, with its pressure corrected to DFT's, to 45% of their starting temperature, and then to 300 K in a few ps. VASP, in r²SCAN at one k-point, with collinear spin from a ferromagnetic start, then relaxed each glass's atoms and volume at 0 K. So fast a quench leaves more disorder than a real glass has, and the composition may really crystallise or unmix.", "cell": "Number 2 of 5. One cell's values scatter about the glass's.", "atoms_in_the_cell": {"Ni": 85, "P": 12, "Zr": 6}, "structure": {"method": "A learned potential's quench, relaxed in r²SCAN by VASP.", "cubic_cell_side_angstrom": 10.513, "positions_angstrom": {"Ni": [[1.7, 6.08, 2.33], [8.97, 8.58, 7.06], [8.91, 0.92, 3.24], [3.58, 4.66, 3.01], [2.35, 3.4, 6.41], [0.31, 0.99, 10.0], [8.25, 5.86, 2.52], [2.59, 2.43, 4.2], [6.46, 8.23, 6.59], [3.03, 9.57, 4.66], [3.55, 2.66, 1.75], [6.29, 7.15, 4.15], [1.0, 8.91, 10.44], [7.62, 9.08, 9.07], [4.35, 7.64, 5.4], [7.92, 3.23, 3.01], [6.64, 3.44, 5.22], [5.92, 5.03, 3.0], [6.68, 1.12, 4.5], [0.04, 6.13, 6.17], [10.51, 3.59, 9.9], [0.1, 2.6, 3.54], [2.92, 0.49, 2.66], [7.32, 1.34, 1.15], [0.87, 6.26, 10.32], [1.01, 0.36, 4.22], [4.27, 4.43, 5.31], [9.49, 4.62, 4.38], [1.74, 7.66, 5.26], [9.6, 7.71, 9.52], [0.88, 9.64, 6.43], [6.53, 3.41, 7.52], [5.25, 9.31, 3.55], [0.53, 0.36, 1.91], [4.61, 7.14, 7.8], [4.26, 3.64, 10.14], [2.43, 0.21, 0.31], [4.99, 2.8, 3.74], [8.58, 1.58, 9.4], [1.77, 10.31, 8.51], [5.78, 3.19, 1.58], [0.03, 3.77, 6.74], [1.41, 4.8, 4.56], [7.69, 7.47, 0.41], [2.2, 4.48, 0.47], [2.8, 5.89, 6.64], [4.48, 1.27, 0.06], [5.64, 5.23, 9.0], [3.34, 5.91, 9.3], [4.1, 7.21, 2.79], [3.15, 8.96, 6.98], [8.85, 2.36, 5.39], [4.41, 5.58, 0.96], [9.97, 5.56, 8.39], [8.32, 6.98, 5.4], [5.24, 0.87, 2.27], [9.14, 5.63, 0.16], [2.83, 7.35, 0.59], [1.62, 4.73, 8.36], [4.73, 2.13, 6.22], [6.33, 0.45, 9.46], [6.74, 5.23, 0.54], [9.47, 0.03, 5.46], [9.82, 9.25, 3.36], [3.47, 8.88, 9.44], [6.04, 5.74, 6.27], [5.34, 7.49, 10.22], [10.46, 1.36, 7.49], [10.01, 7.45, 1.46], [8.37, 4.77, 6.6], [1.4, 2.31, 1.03], [4.19, 0.31, 8.1], [10.33, 6.78, 3.71], [8.18, 4.17, 9.12], [4.11, 4.14, 7.71], [4.03, 9.29, 1.3], [9.57, 2.16, 1.23], [2.51, 0.89, 6.34], [6.5, 2.82, 9.92], [7.55, 9.31, 4.82], [5.16, 10.1, 5.93], [9.89, 9.89, 8.65], [6.36, 9.51, 0.88], [7.82, 8.24, 2.63], [10.28, 4.55, 1.94]], "P": [[7.44, 5.23, 4.52], [7.14, 10.3, 2.79], [3.1, 6.18, 4.45], [5.49, 9.05, 8.45], [0.76, 2.05, 5.56], [6.09, 7.01, 1.84], [8.72, 2.79, 7.56], [1.68, 3.76, 2.58], [10.13, 8.28, 5.28], [4.28, 0.85, 4.41], [8.17, 3.67, 0.86], [5.02, 2.21, 8.48]], "Zr": [[2.29, 2.33, 8.94], [1.71, 8.65, 2.59], [7.43, 0.43, 7.07], [9.03, 9.87, 0.69], [7.52, 6.62, 8.3], [1.31, 7.59, 8.1]]}}, "density": {"method": "The volume that VASP's r²SCAN gave after the learned potential's quench.", "known_error": "Against 31 measured amorphous metals it was 3% high on average, and its root-mean-square error in a change was 9%.", "g_per_cm3": 8.44}}